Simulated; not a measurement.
{"material": "P-3m1 PtTe₂(0001) on Pm-3m TiRu(100)", "family": "joints between two conductors", "design": {"substrate": "TiRu", "film": "PtTe2", "fit": 1}, "method": "One abrupt interface between two stoichiometric slabs in vacuum, at 0 K, with the film strained to the substrate. Indices are on the axes of each space group's standard setting. Each crystal was relaxed beforehand in r²SCAN+rVV10 in VASP. The learned potential PET-MAD ranked its faces and endings, and with D3 chose the arrangement, and but for magnetic metals and some other magnets set the film's thinning and inner displacements and each slab's far face, which DFT holds as they are. r²SCAN+rVV10 in our DFT code (PAW, 480 eV, dipole correction) relaxed up to 6 Å on each side of the interface, and the same atoms of each slab alone, for up to three pairs of endings. The values are those of the pair with the highest work of separation less the cost of its two cuts, which is the potential's less what the bare slabs gain in DFT.", "check_against_measurements": {"summary": "The works were compared with published values for 30 pairs. The 6 pairs of solid elements, whose values rest on estimated surface energies, were 0.27 J/m² off (root mean square), but the 24 of a metal on a carbide, nitride or boride, mostly measured as liquid drops and then raised by 28% (the median by which the solid metals' calculated surface energies exceed their liquids' measured surface tensions), were 1.3 J/m² too high on average, and their differences hardly beat predicting none (1.15 against 1.26 J/m²). The work functions of 41 faces, nearly all of elements, were 0.31 eV off, and 0.11 eV too low on average. Works between other compounds, and the distance, are unchecked. About a fifth of the library was added after this comparison: most of its magnets, ordered alloys and semimetals, every crystal of over 24 atoms, and those with Pr, Nd or a noble gas.", "properties": {"work of separation": {"bar": "missed, with an error in a change of 1.18 J/m², against a bar of 0.45 and 1.44 for predicting no change", "least_change_taken_as_resolved": "1.45 J/m²"}, "contact potential": {"bar": "missed, with an error in a change of 0.41 eV, against a bar of 0.30 and 0.82 for predicting no change", "least_change_taken_as_resolved": "0.45 eV"}}}, "warnings": ["Nothing tests how far the two crystals would react in time, or whether this interface could be grown. Other faces, endings or oxygen contents can give very different values."], "caution": "Some of these results are doubtful; see the notes after them.", "substrate": {"formula": "TiRu", "space_group": "Pm-3m", "lattice_lengths_A": [3.064, 3.064, 3.064], "face": "(100)", "cells_in_the_ending": 1, "outer_planes_before_relaxing": "Ti, Ru at 1.5 Å", "on_the_relaxed_bare_face": "each element's outermost atom lies at a depth of 0.0 Å for Ti and 1.4 Å for Ru", "bare_work_function_eV": 4.08}, "film": {"formula": "PtTe2", "space_group": "P-3m1", "lattice_lengths_A": [4.042, 4.042, 5.304], "face": "(0001)", "cells_in_the_ending": 1, "outer_planes_before_relaxing": "Te, Pt at 1.4 Å, Te at 2.7 Å", "on_the_relaxed_bare_face": "each element's outermost atom lies at a depth of 0.0 Å for Te and 1.4 Å for Pt", "note": "The lattice lengths are the unstrained crystal's, and the bare levels the strained film's.", "bare_work_function_eV": 4.5}, "fit": "8 cells of PtTe₂(0001) on 12 of TiRu(100), with [1-100] along [012], in 112.6 Å² and 168 atoms; the film is strained by +4.5% and −4.8% in the plane and +0.8% along its normal", "values": {"work_of_separation_J_per_m2": 2.18, "shortest_distance_across_A": 2.63, "contact_potential_eV": 0.42}, "standard_errors": {"work_of_separation_J_per_m2": 0.01, "contact_potential_eV": 0.09, "shortest_distance_across_A": 0.06}, "definitions": {"work_of_separation_J_per_m2": "The energy to part the interface into two relaxed slabs, with the film still strained.", "shortest_distance_across_A": "The shortest distance between an atom of the substrate and one of the film.", "contact_potential_eV": "The film's work function less the substrate's, on the bare faces that join.", "standard_errors": "Rough allowances for tied endings, a field in a slab, charge in r²SCAN's bands or a semimetal's gap on the k-mesh. They aren't statistical, and leave out the method's own error."}, "search": ["the learned potential PET-MAD, with D3's dispersion, relaxed 32 placings of 2 pairs of endings, and has a work of separation of 2.45 J/m² for this one", "TiRu ends, before relaxing and in one cell of its face, in Ti, Ru at 1.5 Å", "PtTe₂ ends, before relaxing and in one cell of its face, in Te, Pt at 1.4 Å, Te at 2.7 Å"], "other_endings": ["in the same DFT with TiRu ending in Ru, Ti at 1.5 Å, which ranks 0.01 J/m² behind: contact potential +0.61 eV and work of separation 2.17 J/m², with a bare work function of 3.89 eV for TiRu and Te–Ru nearest across (its joined cell's furthest atom, of Te, moved 1.16 Å)", "another pair of endings ties with the first, in this ranking or in the potential's alone, so its values could have come first"], "bonding": "shortest distance across 2.63 Å (Te–Ti, the film's atom first); contacts within 1.17 times their covalent radii and 0.7 Å of both atoms' shortest: Te–Ti 20.4 per nm² at 2.63–3.24 Å, Te–Ru 0.9 per nm² at 3.28 Å", "structure": {"cell_A": [[3.064, 6.127, 0.0], [-15.318, 6.127, 0.0], [0.0, 0.0, 40.32]], "symbols": "Ru Ti Ru Ti Ru Ti Ru Ti Ru Ti Ru Ti Ru Ti Ru Ti Ru Ti Ru Ti Ru Ti Ru Ti Ru Ti Ru Ti Ru Ti Ru Ti Ru Ti Ru Ti Ru Ti Ru Ti Ru Ti Ru Ti Ru Ti Ru Ti Ru Ti Ru Ti Ru Ti Ru Ti Ru Ti Ru Ti Ru Ti Ru Ti Ru Ti Ru Ti Ru Ti Ru Ti Ru Ti Ru Ti Ru Ti Ru Ti Ru Ti Ru Ti Ru Ti Ru Ti Ru Ti Ru Ti Ru Ti Ru Ti Te Pt Te Te Pt Te Te Pt Te Te Pt Te Te Pt Te Te Pt Te Te Pt Te Te Pt Te Te Pt Te Te Pt Te Te Pt Te Te Pt Te Te Pt Te Te Pt Te Te Pt Te Te Pt Te Te Pt Te Te Pt Te Te Pt Te Te Pt Te Te Pt Te Te Pt Te Te Pt Te Te Pt Te", "substrate_atoms": 96, "positions_from_the_learned_potential_A": [[-10.72, 7.66, 7.0], [-12.26, 6.12, 8.23], [-10.72, 7.66, 9.87], [-12.26, 6.13, 11.34], [-10.73, 7.66, 12.92], [-12.26, 6.13, 14.39], [-10.69, 7.67, 15.97], [-12.19, 6.2, 17.42], [-10.72, 10.72, 7.0], [-12.26, 9.19, 8.23], [-10.72, 10.72, 9.87], [-12.26, 9.19, 11.34], [-10.73, 10.72, 12.92], [-12.26, 9.2, 14.43], [-10.71, 10.72, 15.98], [-12.2, 9.24, 17.64], [-7.66, 7.66, 7.0], [-9.19, 6.12, 8.23], [-7.66, 7.66, 9.87], [-9.19, 6.13, 11.34], [-7.66, 7.66, 12.9], [-9.19, 6.12, 14.39], [-7.67, 7.64, 15.96], [-9.11, 5.93, 17.5], [-10.72, 4.59, 7.0], [-9.19, 9.19, 8.23], [-10.72, 4.59, 9.87], [-9.19, 9.19, 11.34], [-10.73, 4.59, 12.91], [-9.19, 9.19, 14.4], [-10.71, 4.58, 15.98], [-9.21, 9.17, 17.5], [-4.6, 4.59, 7.0], [-6.13, 3.06, 8.23], [-4.6, 4.59, 9.87], [-6.13, 3.06, 11.34], [-4.59, 4.59, 12.92], [-6.12, 3.06, 14.37], [-4.59, 4.59, 15.99], [-6.15, 3.13, 17.4], [-4.6, 7.66, 7.0], [-6.13, 6.12, 8.23], [-4.6, 7.66, 9.87], [-6.13, 6.13, 11.34], [-4.59, 7.66, 12.9], [-6.12, 6.13, 14.34], [-4.6, 7.67, 15.94], [-6.11, 6.12, 17.26], [-7.66, 4.59, 7.0], [-6.13, 9.19, 8.23], [-7.66, 4.59, 9.87], [-6.13, 9.19, 11.34], [-7.66, 4.59, 12.89], [-6.13, 9.18, 14.37], [-7.67, 4.57, 15.92], [-6.16, 9.09, 17.4], [-1.53, 4.59, 7.0], [-3.07, 3.06, 8.23], [-1.53, 4.59, 9.87], [-3.07, 3.06, 11.34], [-1.53, 4.59, 12.93], [-3.07, 3.06, 14.44], [-1.57, 4.59, 16.0], [-3.16, 2.92, 17.64], [-1.53, 7.66, 7.0], [-3.07, 6.12, 8.23], [-1.53, 7.66, 9.87], [-3.07, 6.13, 11.34], [-1.53, 7.66, 12.92], [-3.07, 6.13, 14.44], [-1.56, 7.66, 16.0], [-3.19, 6.24, 17.71], [-13.79, 7.66, 7.0], [3.06, 6.12, 8.23], [-13.79, 7.66, 9.87], [3.06, 6.13, 11.34], [-13.79, 7.66, 12.92], [-0.01, 0.01, 14.41], [-13.78, 7.67, 16.0], [-0.08, 0.08, 17.52], [1.53, 4.59, 7.0], [-0.0, 3.06, 8.23], [1.53, 4.59, 9.87], [-0.0, 3.06, 11.34], [1.53, 4.6, 12.93], [-0.0, 3.07, 14.41], [1.53, 4.61, 16.03], [-0.01, 3.09, 17.49], [-1.53, 1.53, 7.0], [-0.0, 6.12, 8.23], [-1.53, 1.53, 9.87], [-0.0, 6.13, 11.34], [-1.53, 1.53, 12.92], [-0.0, 6.13, 14.41], [-1.56, 1.55, 15.98], [-0.11, 6.05, 17.48], [-9.33, 9.6, 33.32], [-7.86, 7.81, 31.93], [-6.78, 9.86, 30.56], [-8.98, 9.62, 27.9], [-7.53, 7.83, 26.52], [-6.46, 9.88, 25.15], [-8.81, 9.59, 22.36], [-7.06, 8.01, 21.19], [-9.07, 4.0, 19.86], [2.16, 5.0, 33.32], [-11.69, 9.34, 31.93], [-10.61, 11.39, 30.56], [-12.81, 11.15, 27.9], [-11.36, 9.37, 26.52], [-10.29, 11.41, 25.15], [-12.53, 11.07, 22.67], [-11.28, 9.23, 21.22], [-10.64, 11.09, 19.34], [-12.78, 7.3, 33.32], [-11.31, 5.51, 31.93], [-10.22, 7.56, 30.56], [-12.42, 7.32, 27.9], [-10.97, 5.54, 26.52], [-9.91, 7.58, 25.15], [-12.26, 7.17, 22.59], [-10.6, 5.57, 21.4], [-10.55, 7.41, 19.32], [-1.67, 6.53, 33.32], [-0.2, 4.75, 31.93], [0.88, 6.79, 30.56], [-1.32, 6.55, 27.9], [0.13, 4.77, 26.52], [1.2, 6.82, 25.15], [-1.05, 6.57, 22.63], [0.39, 4.78, 21.34], [1.33, 6.77, 19.75], [-1.29, 2.7, 33.32], [0.18, 0.92, 31.93], [1.27, 2.96, 30.56], [-0.93, 2.72, 27.9], [-14.8, 7.07, 26.52], [-13.74, 9.11, 25.15], [-0.73, 2.72, 22.63], [-14.62, 6.91, 21.24], [-13.86, 9.0, 19.83], [-5.5, 8.06, 33.32], [-4.03, 6.28, 31.93], [-2.95, 8.33, 30.56], [-5.15, 8.09, 27.9], [-3.7, 6.3, 26.52], [-2.63, 8.35, 25.15], [-4.67, 8.23, 22.69], [-3.3, 6.36, 21.16], [-5.31, 2.29, 19.78], [-5.12, 4.23, 33.32], [-3.65, 2.45, 31.93], [-2.56, 4.5, 30.56], [-4.76, 4.26, 27.9], [-3.32, 2.47, 26.52], [-2.25, 4.52, 25.15], [-4.33, 4.34, 22.57], [-2.98, 2.54, 21.16], [-1.79, 4.57, 19.4], [-8.95, 5.77, 33.32], [-7.48, 3.98, 31.93], [-6.39, 6.03, 30.56], [-8.59, 5.79, 27.9], [-7.15, 4.0, 26.52], [-6.08, 6.05, 25.15], [-8.16, 6.04, 22.52], [-6.71, 4.12, 21.25], [-5.66, 6.17, 19.84]], "relaxed_positions_A": [[-10.72, 7.66, 7.0], [-12.26, 6.12, 8.23], [-10.72, 7.66, 9.87], [-12.26, 6.13, 11.34], [-10.74, 7.66, 12.92], [-12.27, 6.13, 14.4], [-10.72, 7.66, 15.98], [-12.22, 6.16, 17.43], [-10.72, 10.72, 7.0], [-12.26, 9.19, 8.23], [-10.72, 10.72, 9.87], [-12.26, 9.19, 11.34], [-10.74, 10.72, 12.92], [-12.27, 9.19, 14.44], [-10.73, 10.71, 15.99], [-12.23, 9.21, 17.62], [-7.66, 7.66, 7.0], [-9.19, 6.12, 8.23], [-7.66, 7.66, 9.87], [-9.19, 6.13, 11.34], [-7.67, 7.66, 12.9], [-9.21, 6.12, 14.38], [-7.69, 7.63, 15.94], [-9.18, 6.01, 17.45], [-10.72, 4.59, 7.0], [-9.19, 9.19, 8.23], [-10.72, 4.59, 9.87], [-9.19, 9.19, 11.34], [-10.74, 4.59, 12.9], [-9.21, 9.19, 14.41], [-10.73, 4.58, 15.97], [-9.23, 9.14, 17.5], [-4.6, 4.59, 7.0], [-6.13, 3.06, 8.23], [-4.6, 4.59, 9.87], [-6.13, 3.06, 11.34], [-4.59, 4.59, 12.91], [-6.13, 3.06, 14.39], [-4.61, 4.59, 15.98], [-6.23, 3.12, 17.49], [-4.6, 7.66, 7.0], [-6.13, 6.12, 8.23], [-4.6, 7.66, 9.87], [-6.13, 6.13, 11.34], [-4.59, 7.65, 12.9], [-6.13, 6.12, 14.34], [-4.61, 7.66, 15.94], [-6.11, 6.13, 17.28], [-7.66, 4.59, 7.0], [-6.13, 9.19, 8.23], [-7.66, 4.59, 9.87], [-6.13, 9.19, 11.34], [-7.67, 4.59, 12.89], [-6.15, 9.18, 14.36], [-7.68, 4.58, 15.91], [-6.15, 9.13, 17.33], [-1.53, 4.59, 7.0], [-3.07, 3.06, 8.23], [-1.53, 4.59, 9.87], [-3.07, 3.06, 11.34], [-1.54, 4.59, 12.92], [-3.08, 3.06, 14.42], [-1.58, 4.6, 16.0], [-3.2, 3.04, 17.51], [-1.53, 7.66, 7.0], [-3.07, 6.12, 8.23], [-1.53, 7.66, 9.87], [-3.07, 6.13, 11.34], [-1.54, 7.66, 12.91], [-3.06, 6.12, 14.43], [-1.57, 7.66, 15.99], [-3.15, 6.25, 17.62], [-13.79, 7.66, 7.0], [3.06, 6.12, 8.23], [-13.79, 7.66, 9.87], [3.06, 6.13, 11.34], [-13.8, 7.66, 12.92], [-0.01, 0.0, 14.42], [-13.8, 7.66, 15.99], [-0.05, 0.06, 17.49], [1.53, 4.59, 7.0], [-0.0, 3.06, 8.23], [1.53, 4.59, 9.87], [-0.0, 3.06, 11.34], [1.52, 4.6, 12.92], [-0.01, 3.07, 14.41], [1.52, 4.61, 16.01], [0.0, 3.08, 17.42], [-1.53, 1.53, 7.0], [-0.0, 6.12, 8.23], [-1.53, 1.53, 9.87], [-0.0, 6.13, 11.34], [-1.54, 1.53, 12.92], [-0.01, 6.12, 14.41], [-1.57, 1.55, 15.99], [-0.05, 6.12, 17.44], [-9.16, 9.55, 33.48], [-7.69, 7.77, 32.09], [-6.61, 9.82, 30.72], [-8.81, 9.58, 28.05], [-7.36, 7.79, 26.68], [-6.29, 9.84, 25.3], [-8.26, 9.82, 22.34], [-6.68, 8.16, 21.11], [-8.6, 4.02, 19.69], [2.33, 4.96, 33.48], [-11.52, 9.3, 32.09], [-10.44, 11.35, 30.72], [-12.64, 11.11, 28.05], [-11.19, 9.32, 26.68], [-10.12, 11.37, 25.3], [-12.25, 10.86, 22.74], [-10.73, 8.88, 22.05], [-10.66, 11.03, 19.31], [-12.61, 7.26, 33.48], [-11.14, 5.47, 32.09], [-10.05, 7.52, 30.72], [-12.25, 7.28, 28.05], [-10.81, 5.5, 26.68], [-9.74, 7.54, 25.3], [-12.5, 7.16, 22.71], [-10.38, 6.11, 21.81], [-10.57, 7.42, 19.34], [-1.5, 6.49, 33.48], [-0.03, 4.71, 32.09], [1.05, 6.75, 30.72], [-1.15, 6.51, 28.05], [0.3, 4.73, 26.68], [1.37, 6.77, 25.3], [-0.85, 6.41, 22.77], [0.57, 4.6, 21.5], [1.35, 6.57, 19.89], [-1.12, 2.66, 33.48], [0.35, 0.88, 32.09], [1.44, 2.92, 30.72], [-0.76, 2.68, 28.05], [-14.63, 7.03, 26.68], [-13.57, 9.07, 25.3], [-0.61, 2.59, 22.68], [-14.6, 6.77, 21.22], [-13.93, 8.91, 19.76], [-5.33, 8.02, 33.48], [-3.86, 6.24, 32.09], [-2.78, 8.29, 30.72], [-4.98, 8.05, 28.05], [-3.53, 6.26, 26.68], [-2.46, 8.31, 25.3], [-4.41, 8.31, 22.71], [-3.07, 6.36, 21.28], [-5.11, 2.26, 19.8], [-4.95, 4.19, 33.48], [-3.48, 2.41, 32.09], [-2.39, 4.46, 30.72], [-4.59, 4.22, 28.05], [-3.15, 2.43, 26.68], [-2.08, 4.48, 25.3], [-4.09, 4.31, 22.61], [-2.85, 2.42, 21.28], [-1.71, 4.57, 19.27], [-8.78, 5.73, 33.48], [-7.31, 3.94, 32.09], [-6.22, 5.99, 30.72], [-8.42, 5.75, 28.05], [-6.98, 3.96, 26.68], [-5.91, 6.01, 25.3], [-7.86, 6.19, 22.44], [-6.42, 4.17, 21.28], [-5.39, 6.21, 19.87]], "largest_force_eV_per_A": 0.037}, "notes_on_the_results": {"warnings": ["The crystals have begun to react or mix, and the values include that. These atoms have lost at least half of their shortest bonds to their own crystal, and are bonded to the other: 1 Te of PtTe₂ (from Pt to Ti)."]}, "run_times": ["structure search with the learned potential PET-MAD and D3 (168 atoms): 403 s on 16 vCPUs (AMD EPYC).", "r²SCAN+rVV10 relaxation of a slab in our DFT code, 6 runs (72 to 168 atoms): 172 to 3,633 s each on 16 vCPUs (AMD EPYC, Intel Xeon).", "r²SCAN+rVV10 single point of a slab in our DFT code, 2 runs (168 atoms): 366 to 573 s each on 60 vCPUs (Intel Xeon).", "r²SCAN+rVV10 single point of a slab in our DFT code, 3 runs (72 to 96 atoms): 62 to 323 s each on 16 vCPUs (Intel Xeon)."]}